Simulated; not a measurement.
{"title": "First ligand exchange, on β-Si₃N₄(0001) with 6.0 NH₂ and 6.0 NH per nm²: Si₂H₆ binds at N–H and loses H as H₂", "sort": "first ligand exchange", "process": "Steps of this sort occur in a precursor's half-cycle of atomic layer deposition. These molecules and this surface are one of many combinations that were calculated for comparison, and need not be a working process.", "equation": "N–H* + Si₂H₆ → N–SiH₂(SiH₃)* + H₂", "notation": "A star marks what is bound to the surface. SiH₃ is silyl.", "surface": "β-Si₃N₄(0001) with 6.0 NH₂ and 6.0 NH per nm²", "molecules": ["Si₂H₆, disilane", "H₂, hydrogen"], "series": [{"series": "on several surfaces: Si₂H₆ binds at X–H and loses H as H₂", "what_changes": "the surface", "here": "β-Si₃N₄(0001) with 6.0 NH₂ and 6.0 NH per nm²"}, {"series": "on β-Si₃N₄(0001) with 6.0 NH₂ and 6.0 NH per nm²: a precursor of Si binds at N–H and loses H as H₂", "what_changes": "the rest of the precursor", "here": "Si₂H₆"}, {"series": "on β-Si₃N₄(0001) with 6.0 NH₂ and 6.0 NH per nm²: Si₂H₆ binds at N–H and loses L as HL", "what_changes": "which ligand L reacts", "here": "H"}], "method": {"slab": "The slab was cut from the bulk crystal, with five atomic planes. Its lowest layers are held at the bulk's places, and their cut bonds are capped with H. Its top was annealed with the learned potential PET-MAD-S 1.6, and r²SCAN+rVV10 then chose among several forms. The cell has r²SCAN+rVV10's own lattice constants. The crystal's own narrow channels run straight through the slab, to its held back. For this record DFT relaxed all but the 60 held atoms of the slab's 159 (Si₄₅N₆₉H₄₅), in a periodic cell of 13.16 by 13.16 Å at 120° (1.50 nm²) that is 25 Å high. Any DFT that went into making the slab beforehand, as for its lattice constants, was done in our DFT code, another plane-wave PAW code.", "dft": "Plane-wave PAW DFT in VASP 6.6.1, with a cutoff of 500 eV, the Γ point alone, Gaussian smearing of 0.01 eV and a dipole correction. Each gas is one molecule in a box, at the same cutoff. The PAW datasets are VASP's H_GW, N_GW_new and Si, whose projectors are applied in real space on slabs. Structures were converged on r²SCAN+rVV10's own forces, to 0.03 eV/Å unless a doubt says otherwise, by our optimiser, in which a learned potential only chooses the next point. Each energy is then a single point from a fresh start, with its total moment held at a whole number. Where a closed shell on a slab had orbitals that polarise easily, or a narrow gap, a start with opposed moments was tried too, and a triplet if that won, if the gap was narrow or, in r²SCAN+rVV10, if one atom had filled and empty levels close together. A molecule with a small gap was tried at other total moments. Other methods began from r²SCAN+rVV10's moments, and on a slab kept an open shell's total. The lowest state is given, and that search can miss a lower one. The values in HSE06-D3(BJ), rev-vdW-DF2 and RPBE are such single points on r²SCAN+rVV10's structures, and not those methods' own minima or saddles. RPBE has no dispersion term, so can put a state that dispersion binds, as it does a large adsorbed molecule, far too high. Short launches in RPBE start each run, seed its spins, and print the charges of r²SCAN+rVV10's orbitals, which they then hold still. Their energies and forces, of which VASP can warn, aren't used.", "search": "Paths were searched with the potential PET-MAD (PET-MAD-S 1.6, learned from r²SCAN without spin), with D3(BJ) added. From 8 choices of reacting atoms it relaxed 205 poses with the bonds half made, tried to climb from 32 of them to saddles, and drove the bonds from 20 other starts, and found 45 paths, repeats included. The choices were of these sorts: at an NH₂ bonded to one Si, with that group's own hydrogen; at an NH bonded to two Si, with that group's own hydrogen; at an NH₂ bonded to one Si, whose proton is passed on by an NH bonded to two Si; at an NH bonded to two Si, whose proton is passed on by an NH₂ bonded to one Si. A second learned potential made 173 further searches for saddles and relaxed 200 poses of the adsorbed gas. The path that is given began as the second potential's proposal. 6 of the lowest paths were then tried in DFT. The record gives one that runs downhill from the gas if there is one, and otherwise the lowest, preferring those without side reactions. Each saddle has a negative curvature in DFT, and was followed down on both sides. A lower path, or another reaction altogether, may exist. Any barrier between the gas and the path's start wasn't searched for in DFT.", "clusters": "A value “on a cluster” is the slab's in HSE06-D3(BJ), plus the named method's less HSE06-D3(BJ)'s on H11NSi3, which is cut from each structure around the reacting atoms, with H on its 3 cut bonds. A gas is its own cluster. Those runs are PySCF's, all-electron and scalar-relativistic (X2C), with density fitting and no counterpoise correction. The functionals are in x2c-TZVPPall with added diffuse functions, and the VV10 and rVV10 terms are evaluated on densities that were converged without them. CCSD(T) is on restricted Hartree–Fock orbitals in x2c-TZVPPall, with a frozen core, and without the empty natural orbitals that MP2 and HSE06 hardly fill. MP2 adds those orbitals and the step to x2c-QZVPPall with diffuse functions, without extrapolating. Whatever the cluster leaves out, such as most of a molecule's binding by dispersion, stays the hybrid's. As a test of the cut, the change from r²SCAN+rVV10 to HSE06-D3(BJ) in the barrier differs by 0.05 eV between cluster and slab, or 4% of that value. In six other cases, ωB97M-V's values on a cluster lay a mean 0.07 eV (6%) from its values on the whole slab in our DFT code, mostly binding more, and 0.19 eV (25%) for one adsorption.", "zero_point_terms": "They are harmonic, from the vibrations of 12 atoms at and around the reacting bonds, with all the others held. Each is for r²SCAN+rVV10's own states, and needn't suit a method whose value is between others. DFT's are from central differences of 0.03 Å, which soften the turning of an X–H, so that a free H₂'s or HF's reads up to about 200i cm⁻¹. "}, "known_errors": ["This sort of step missed our check against measurements. Against 4 measured apparent activation energies, of silanes with silica's OH and of water with Al–CH₃, with zero-point terms added, r²SCAN+rVV10 was off by 0.27 eV on average (31% of their mean size), and too low in 2. On the same structures the error was 0.26 eV (30%) in HSE06-D3(BJ), 0.28 eV (33%) in rev-vdW-DF2, 0.48 eV (56%) in RPBE. Of 5 differences over 0.3 eV between those cases, r²SCAN+rVV10 had the right sign in 3, and was off by 0.45 eV (55%) on average. One reference was measured in supercritical CO₂, and one is our slope through two measured rates. No barrier of a metal precursor, or on a nitride, was checked. As a rough test of energies, one molecule's ligand exchanges in r²SCAN+rVV10 released this share of a whole cycle's measured heat, which includes the film's condensation: 72% for Al₂O₃. These checks, and any counts of repeated searches, are from calculations in our DFT code, another code. On our DFT code's structures for 81 cases, VASP's barriers and energies differed from that code's by a mean 0.016 eV in r²SCAN+rVV10 (1.4% of their mean size), by 0.009 eV or less in HSE06-D3(BJ) and RPBE (under 1%), and by 0.031 eV in rev-vdW-DF2 (3%). In the 38 quickest of 64 cases that were repeated whole, r²SCAN+rVV10's values differed by a median 0.013 eV (1%). But three of those searches ended with another path or site, and had values up to fourfold, or 1.5 eV, apart.", "In 97 random steps of this kind, searched with one potential, a second search with twice the tries found a path more than 0.1 eV lower, or one with no barrier, in 16, where barriers averaged 0.9 eV. Three slower ones hadn't ended, and neither search can find a mechanism that wasn't among its routes.", "In our DFT code, a finer k-mesh moved barriers and reaction energies by under 0.01 eV on average (under 1%), and by 0.17 eV at most.", "Energies are electronic ones, extrapolated to no smearing, with no zero-point, thermal or entropy terms and no spin–orbit coupling. They hold for this slab and coverage, and the slab's size wasn't varied for this case."], "reacting_bonds": {"site_and_mechanism": "at an NH₂ bonded to one Si, with that group's own hydrogen", "bonds_to_form": ["H137–H161", "Si160–N134"], "bonds_to_break": ["N134–H137", "Si160–H161"]}, "outcome": "One saddle was found on the path.", "values": [{"quantity": "barrier", "definition": "The energy of the saddle less that of the adsorbed complex. The path itself starts 0.08 eV above the latter, and no barrier between those two was calculated.", "eV": {"r²SCAN+rVV10": 1.45, "CCSD(T) on a cluster": 1.63, "HSE06-D3(BJ)": 1.41, "rev-vdW-DF2": 1.37, "RPBE": 1.37, "ωB97M-V on a cluster": 1.57}, "agreement": "The slab's 3 methods with dispersion span 0.08 eV, or 6% of r²SCAN+rVV10's value.", "zero_point_term_to_add_eV": {"r²SCAN+rVV10": -0.14}}, {"quantity": "saddle's energy from the gas", "definition": "The energy of the saddle less that of the reactants apart. It's negative where the saddle lies below the gas's level.", "eV": {"r²SCAN+rVV10": 1.1, "CCSD(T) on a cluster": 1.21, "HSE06-D3(BJ)": 0.97, "rev-vdW-DF2": 1.08, "RPBE": 1.81, "ωB97M-V on a cluster": 1.14}, "agreement": "The slab's 3 methods with dispersion agree on the sign, and span 0.13 eV, or 12% of r²SCAN+rVV10's value. RPBE, without dispersion, has the same sign as r²SCAN+rVV10.", "zero_point_term_to_add_eV": {"r²SCAN+rVV10": -0.1}}, {"quantity": "reverse barrier", "definition": "The energy of the saddle less that of the path's end.", "eV": {"r²SCAN+rVV10": 1.78, "CCSD(T) on a cluster": 2.03, "HSE06-D3(BJ)": 1.74, "rev-vdW-DF2": 1.79, "RPBE": 1.92, "ωB97M-V on a cluster": 1.94}, "agreement": "The slab's 3 methods with dispersion span 0.05 eV, or 3% of r²SCAN+rVV10's value.", "zero_point_term_to_add_eV": {"r²SCAN+rVV10": 0.06}}, {"quantity": "largest rise", "definition": "Each method's own largest rise from one state to a later one, between the reactants and the products, among the states that it calculated. In r²SCAN+rVV10 it's from the adsorbed complex to the saddle.", "eV": {"r²SCAN+rVV10": 1.45, "CCSD(T) on a cluster": 1.63, "HSE06-D3(BJ)": 1.41, "rev-vdW-DF2": 1.37, "RPBE": 1.81, "ωB97M-V on a cluster": 1.57}, "agreement": "The slab's 3 methods with dispersion span 0.08 eV, or 6% of r²SCAN+rVV10's value.", "zero_point_term_to_add_eV": {"r²SCAN+rVV10": -0.14}}, {"quantity": "adsorption energy", "definition": "The energy of the adsorbed complex less that of the reactants apart. It's negative where the gas binds, before it reacts. Only places near the reacting sites were searched.", "eV": {"r²SCAN+rVV10": -0.35, "CCSD(T) on a cluster": -0.42, "HSE06-D3(BJ)": -0.44, "rev-vdW-DF2": -0.29, "RPBE": 0.44, "ωB97M-V on a cluster": -0.43}, "agreement": "The slab's 3 methods with dispersion agree on the sign, and span 0.15 eV, or 43% of r²SCAN+rVV10's value. RPBE, without dispersion, has the opposite sign to r²SCAN+rVV10.", "zero_point_term_to_add_eV": {"r²SCAN+rVV10": 0.04}}, {"quantity": "reaction energy", "definition": "The energy of the products apart less that of the reactants apart. It's negative where the step releases energy. The surface after was relaxed from this path's end, and may not be in its lowest form.", "eV": {"r²SCAN+rVV10": -0.63, "CCSD(T) on a cluster": -0.77, "HSE06-D3(BJ)": -0.71, "rev-vdW-DF2": -0.65, "RPBE": -0.11, "ωB97M-V on a cluster": -0.74}, "agreement": "The slab's 3 methods with dispersion agree on the sign, and span 0.08 eV, or 13% of r²SCAN+rVV10's value. RPBE, without dispersion, has the same sign as r²SCAN+rVV10.", "zero_point_term_to_add_eV": {"r²SCAN+rVV10": -0.18}}, {"quantity": "reaction energy before anything leaves", "definition": "The energy of the path's end less that of the reactants apart.", "eV": {"r²SCAN+rVV10": -0.68, "CCSD(T) on a cluster": -0.83, "HSE06-D3(BJ)": -0.78, "rev-vdW-DF2": -0.71, "RPBE": -0.11, "ωB97M-V on a cluster": -0.8}, "agreement": "The slab's 3 methods with dispersion agree on the sign, and span 0.10 eV, or 15% of r²SCAN+rVV10's value. RPBE, without dispersion, has the same sign as r²SCAN+rVV10.", "zero_point_term_to_add_eV": {"r²SCAN+rVV10": -0.16}}, {"quantity": "desorption energy of what leaves", "definition": "The energy of the products apart less that of the path's end. It includes the surface's relaxation afterwards, and no barrier to it was searched for.", "eV": {"r²SCAN+rVV10": 0.05, "CCSD(T) on a cluster": 0.06, "HSE06-D3(BJ)": 0.07, "rev-vdW-DF2": 0.06, "RPBE": 0.0, "ωB97M-V on a cluster": 0.06}, "agreement": "The slab's 3 methods with dispersion agree on the sign, and span 0.02 eV.", "zero_point_term_to_add_eV": {"r²SCAN+rVV10": -0.02}}], "rate_constants": {"about": "log₁₀ of rates in s⁻¹ over one saddle at one site, by harmonic transition-state theory. Each takes its method's energies, and r²SCAN+rVV10's quantum vibrations of the atoms that the zero-point terms cover, with those under 50 cm⁻¹ raised to that. The spread is that of the methods with dispersion. It isn't the whole error, since tunnelling, other paths, anharmonic motion and the other atoms' entropy are left out. None is given where a barrier is too low for the theory, or from a molecule that the method binds by under 3kT. They haven't been checked against measurements, and aren't rates of growth or etching.", "tables": [{"of": "From the gas over the saddle. It's for a free site and an ideal gas at 1 Torr, and holds while adsorbed molecules mostly desorb again. None is given where they would mostly fill the site.", "rates": [{"celsius": 100, "log10_per_second": {"r²SCAN+rVV10": -12.4, "CCSD(T) on a cluster": -13.8, "HSE06-D3(BJ)": -10.5, "rev-vdW-DF2": -12.0, "RPBE": -21.9, "ωB97M-V on a cluster": -12.8}, "spread_in_decades": 3.3}, {"celsius": 200, "log10_per_second": {"r²SCAN+rVV10": -9.5, "CCSD(T) on a cluster": -10.6, "HSE06-D3(BJ)": -8.0, "rev-vdW-DF2": -9.2, "RPBE": -17.0, "ωB97M-V on a cluster": -9.8}, "spread_in_decades": 2.6}, {"celsius": 300, "log10_per_second": {"r²SCAN+rVV10": -7.6, "CCSD(T) on a cluster": -8.5, "HSE06-D3(BJ)": -6.4, "rev-vdW-DF2": -7.3, "RPBE": -13.8, "ωB97M-V on a cluster": -7.9}, "spread_in_decades": 2.1}, {"celsius": 400, "log10_per_second": {"r²SCAN+rVV10": -6.2, "CCSD(T) on a cluster": -7.0, "HSE06-D3(BJ)": -5.2, "rev-vdW-DF2": -6.0, "RPBE": -11.5, "ωB97M-V on a cluster": -6.5}, "spread_in_decades": 1.8}]}, {"of": "From the adsorbed complex over the saddle. The molecule can desorb instead, so this doesn't rank gases by how readily they react.", "rates": [{"celsius": 100, "log10_per_second": {"r²SCAN+rVV10": -5.6, "CCSD(T) on a cluster": -8.0, "HSE06-D3(BJ)": -5.1, "rev-vdW-DF2": -4.5, "RPBE": null, "ωB97M-V on a cluster": -7.2}, "spread_in_decades": 3.5}, {"celsius": 200, "log10_per_second": {"r²SCAN+rVV10": -1.9, "CCSD(T) on a cluster": -3.8, "HSE06-D3(BJ)": -1.5, "rev-vdW-DF2": -1.1, "RPBE": null, "ωB97M-V on a cluster": -3.2}, "spread_in_decades": 2.7}, {"celsius": 300, "log10_per_second": {"r²SCAN+rVV10": 0.5, "CCSD(T) on a cluster": -1.1, "HSE06-D3(BJ)": 0.8, "rev-vdW-DF2": 1.2, "RPBE": null, "ωB97M-V on a cluster": -0.6}, "spread_in_decades": 2.3}, {"celsius": 400, "log10_per_second": {"r²SCAN+rVV10": 2.1, "CCSD(T) on a cluster": 0.8, "HSE06-D3(BJ)": 2.4, "rev-vdW-DF2": 2.8, "RPBE": null, "ωB97M-V on a cluster": 1.3}, "spread_in_decades": 2.0}]}]}, "notes": ["A separate search over sites and conformers found no product of this equation alone that lies more than 0.05 eV below this path's.", "HSE06-D3(BJ)'s exact exchange is on VASP's coarser grid (PRECFOCK = Fast). "], "states": {"about": "All of these are r²SCAN+rVV10's, unless a key names another method. An atom's number is its place in the cell, and a bonded neighbour is any atom within about 1.3 times the sum of the covalent radii, which at a saddle can be a mere contact. Energies count from the surface before the step, with any arriving gas far away. An imaginary wavenumber is from DFT's curvature along a direction that the optimiser's model gave, so its size is roughly a lower limit. Stiff vibrations are the harmonic ones above 1300 cm⁻¹, of the atoms around the reacting bonds alone. A slab's gap and edges are those of the whole thin slab at its k-points, surface states and underside included, so they aren't the material's own. Where a molecule has no bound empty level, its LUMO is a state of its box. The dipole is the whole cell's, and is positive where its positive end is on top. Bader's charges are from VASP's smooth valence density, in basins that critic2 found, and in tests lay up to 0.23 e from those of our DFT code (about 6% of Si's, and 10% of H's). Bader's charges are left out where their basins were doubtful, and on a slab with covalent bonds between like atoms, where their signs can mislead. Hirshfeld's are on another scale, and are usually several times smaller. ", "in_order": [{"state": "the surface before the step", "is": "a minimum", "lengths_Å": {"N134–H137": 1.01}, "stiff_vibrations_per_cm": [1526, 3502, 3603], "bonded_neighbours_Å": {"N134": "H140 1.01, H137 1.01, Si86 1.73", "H137": "N134 1.01"}, "bader_charges_e": {"N134": -1.67, "H137": 0.43}, "hirshfeld_charges_e": {"N134": -0.29, "H137": 0.1}, "gap_eV": {"r²SCAN+rVV10": 3.7, "HSE06-D3(BJ)": 4.14}, "band_edges_from_the_vacuum_eV": {"r²SCAN+rVV10": {"highest_filled": -4.24, "lowest_empty": -0.54}, "HSE06-D3(BJ)": {"highest_filled": -4.86, "lowest_empty": -0.72}}, "dipole_e_Å": 0.75}, {"state": "the arriving gas", "is": "a molecule of Si₂H₆", "lengths_Å": {"Si160–H161": 1.48}, "stiff_vibrations_per_cm": [2206, 2213, 2216, 2217, 2226, 2227], "bonded_neighbours_Å": {"Si160": "H163 1.48, H162 1.48, H161 1.48, Si164 2.33", "H161": "Si160 1.48"}, "hirshfeld_charges_e": {"Si160": 0.22, "H161": -0.07}, "homo_lumo_gap_eV": {"r²SCAN+rVV10": 7.19, "HSE06-D3(BJ)": 7.49}}, {"state": "the adsorbed complex", "is": "a minimum off the path, the lowest that was found with the gas whole, which may lie at another site", "energy_eV": -0.35, "lengths_Å": {"Si160–H161": 1.49, "Si160–N153": 3.23, "Si160–N134": 3.31}, "bonded_neighbours_Å": {"N134": "H140 1.01, H137 1.01, Si86 1.73", "N153": "H159 1.01, H156 1.01, Si93 1.73", "Si160": "H163 1.46, H162 1.49, H161 1.49, Si164 2.34", "H161": "Si160 1.49"}, "hirshfeld_charges_e": {"N134": -0.29, "N153": -0.29, "Si160": 0.2, "H161": -0.08}, "gap_eV": {"r²SCAN+rVV10": 3.79, "HSE06-D3(BJ)": 4.27}, "dipole_e_Å": 0.54}, {"state": "the path's start", "is": "a minimum", "energy_eV": -0.27, "lengths_Å": {"H137–H161": 3.81, "Si160–N134": 3.24, "N134–H137": 1.01, "Si160–H161": 1.48}}, {"state": "the saddle", "is": "a saddle", "energy_eV": 1.1, "lengths_Å": {"H137–H161": 1.25, "Si160–N134": 1.82, "N134–H137": 1.16, "Si160–H161": 2.01}, "angles_deg": {"N134–H137–H161": 139, "Si160–H161–H137": 70, "H137–N134–Si160": 79, "H161–Si160–N134": 72}, "imaginary_wavenumber_per_cm": 972, "bonded_neighbours_Å": {"N134": "H140 1.05, H137 1.16, Si86 1.78, Si160 1.82", "H137": "N134 1.16", "Si160": "H162 1.48, H163 1.52, N134 1.82, Si164 2.31", "H161": "none"}, "hirshfeld_charges_e": {"N134": -0.23, "H137": 0.05, "Si160": 0.23, "H161": -0.17}, "gap_eV": {"r²SCAN+rVV10": 4.07, "HSE06-D3(BJ)": 4.45}, "dipole_e_Å": 0.02}, {"state": "the path's end", "is": "a minimum", "energy_eV": -0.68, "lengths_Å": {"H137–H161": 0.74, "Si160–N134": 1.71, "N134–H137": 5.2, "Si160–H161": 4.44}, "stiff_vibrations_per_cm": [2118, 2172, 2179, 2200, 2208, 3279, 4350], "bonded_neighbours_Å": {"N134": "H140 1.03, Si160 1.71, Si86 1.73", "H137": "H161 0.74", "Si160": "H163 1.49, H162 1.50, N134 1.71, Si164 2.34", "H161": "H137 0.74"}, "bader_charges_e": {"N134": -2.05, "H137": -0.02, "Si160": 2.27, "H161": 0.01}, "hirshfeld_charges_e": {"N134": -0.32, "H137": 0.0, "Si160": 0.27, "H161": 0.0}, "gap_eV": {"r²SCAN+rVV10": 3.98, "HSE06-D3(BJ)": 4.45}, "dipole_e_Å": 0.44}, {"state": "the surface after the step", "is": "a minimum", "lengths_Å": {"Si160–N134": 1.71}, "stiff_vibrations_per_cm": [2126, 2173, 2183, 2201, 2208, 3284], "bonded_neighbours_Å": {"N134": "H140 1.03, Si160 1.71, Si86 1.73", "Si160": "H163 1.49, H162 1.50, N134 1.71, Si164 2.34"}, "hirshfeld_charges_e": {"N134": -0.32, "Si160": 0.27}, "gap_eV": {"r²SCAN+rVV10": 3.9, "HSE06-D3(BJ)": 4.38}, "band_edges_from_the_vacuum_eV": {"r²SCAN+rVV10": {"highest_filled": -4.63, "lowest_empty": -0.73}, "HSE06-D3(BJ)": {"highest_filled": -5.23, "lowest_empty": -0.85}}, "dipole_e_Å": 0.44}, {"state": "the leaving gas", "is": "a molecule of H₂", "lengths_Å": {"H137–H161": 0.74}, "stiff_vibrations_per_cm": [4388], "bonded_neighbours_Å": {"H137": "H161 0.74", "H161": "H137 0.74"}, "bader_charges_e": {"H137": 0.0, "H161": 0.0}, "hirshfeld_charges_e": {"H137": 0.0, "H161": 0.0}, "homo_lumo_gap_eV": {"r²SCAN+rVV10": 10.86, "HSE06-D3(BJ)": 11.46}}]}, "structures": {"about": "Positions in Å of the reacting groups and the atoms that hold them, with the vacuum along +z. The slab is periodic in its plane, so two bonded atoms may be printed a cell apart. The minima and saddles are r²SCAN+rVV10's.", "the path's start": "Si86 1.52 9.81 13.03; N134 1.89 8.98 14.50; H137 1.87 7.97 14.44; H140 2.68 9.29 15.06; Si160 0.72 10.03 17.33; H161 -0.29 10.46 16.33; H162 0.28 10.54 18.66; H163 2.02 10.68 17.03; Si164 0.88 7.70 17.41; H165 2.15 7.18 16.84; H166 -0.26 7.09 16.69; H167 0.81 7.23 18.82", "the saddle": "Si86 1.51 9.84 12.98; N134 1.82 8.85 14.43; H137 0.87 8.78 15.10; H140 1.98 7.87 14.11; Si160 2.51 9.28 16.05; H161 0.56 8.89 16.30; H162 2.14 10.65 16.49; H163 3.97 9.47 15.65; Si164 2.44 7.54 17.57; H165 1.82 6.38 16.85; H166 1.60 7.89 18.73; H167 3.76 7.06 18.07", "the path's end": "Si86 1.53 9.82 13.01; N134 2.00 8.91 14.40; H137 -1.73 6.15 16.74; H140 1.87 7.91 14.21; Si160 1.96 9.34 16.05; H161 -1.39 6.65 17.18; H162 0.59 9.61 16.60; H163 2.73 10.60 16.29; Si164 2.93 7.60 17.28; H165 2.24 6.31 16.97; H166 2.82 7.83 18.74; H167 4.37 7.44 16.93"}, "run_times": ["search for the step's paths with the learned potential PET-MAD and D3(BJ) (167 atoms): 5,104 s on 16 vCPUs (Intel Xeon).", "first guesses at the step's saddles with the learned potential PET-MAD and D3(BJ) (167 atoms): 898 s on 16 vCPUs (AMD EPYC).", "searches for saddles and their ends with a learned potential, and not DFT, 3 runs (167 atoms): 43 to 402 s each on one shared H100.", "relaxations with a learned potential, and not DFT, 2 runs (165 to 167 atoms): 27 to 35 s each on one shared H100.", "checks of the proposed structures with the learned potential PET-MAD and D3(BJ), 2 runs (167 atoms): 72 to 290 s each on 8 vCPUs (AMD EPYC).", "search for the lowest product with the learned potential PET-MAD and D3(BJ) (167 atoms): 1,162 s on 16 vCPUs (AMD EPYC).", "single points of a molecule or a capped cluster in HSE06-D3(BJ), ωB97M-V, r²SCAN+rVV10, in a triple-zeta basis, in PySCF, 7 runs (2 to 15 atoms): 11 to 191 s each on 8 vCPUs (AMD EPYC, Intel Xeon).", "CCSD(T) of a molecule or a capped cluster in a triple-zeta basis, with MP2 in a quadruple-zeta one, in PySCF, 7 runs (2 to 15 atoms): 6 to 170 s each on 8 vCPUs (AMD EPYC, Intel Xeon)."]}